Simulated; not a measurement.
{"formula": "Hf2Cr3Si", "space_group": "R-3m", "property": "altermagnetism and spin splitting", "method": {"name": "r²SCAN", "program": "dft", "known_error": "Its classing of a given order agreed with a second analysis for all 137 antiferromagnets in our tests, so it is as sure as the calculated order and structure."}, "notes": ["The values leave out spin–orbit coupling.", "The remaining notes are on the crystal's structure and ground state.", "r²SCAN puts the magnetic metals Cr, Fe and Co too low in energy beside many of their compounds, so one that has been made can seem unstable, most of all where that element is among its competing phases.", "r²SCAN can give a metal moments that are too large, or that the real one lacks, and can choose the wrong order."], "caution": "The crystal's structure or ground state is in some doubt; see the notes after the results.", "values": {"is_altermagnet": false, "largest_spin_moment_within_a_sphere_μB": 1.57}, "structure": {"cell": {"a": 4.974, "c": 12.483}, "sites": [["Hf", "6c", 0, 0, 0.3781], ["Cr", "9d", 0.5, 0, 0.5], ["Si", "3a", 0, 0, 0]], "relaxed_in": "r²SCAN", "starting_structure": "a calculated one from the Alexandria database"}, "ground_state": {"method": "r²SCAN", "program": "dft", "energy_above_hull_meV_per_atom": 202, "magnetic_order": "antiferromagnetic"}, "notes_on_the_results": {"notes": ["In the calculated order, spins are opposed in 2/3 of the Cr–Cr pairs at 2.49 Å. The real crystal's pattern can be another.", "It isn't an altermagnet, since a translation takes one spin's atoms to the other's, which makes the two spins' bands the same at every k-point. None of the orders that were searched is one.", "The remaining notes are on the crystal's structure and ground state.", "Another structure of this formula, one from the Materials Project in space group P6_3/mmc, lies 31 meV per atom below the crystal.", "In its magnetic order, a distortion strains the crystal by up to 0.4%, which is averaged out in the structure that is given."]}}